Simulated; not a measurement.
{"formula": "BaUS3", "space_group": "Pnma", "property": "Bader charges", "method": {"name": "r²SCAN+rVV10, with Bader's analysis of the density", "program": "our DFT code", "known_error": "In our tests on over 100 crystals, our DFT code's and VASP's mean charges of an element differed by 0.01 e in the median, and by about 0.3 e at most, in perchlorates, where our DFT code's match a calculation with all the electrons."}, "notes": ["A Bader charge is not an oxidation state: in a salt it's usually smaller, and in an alloy it also counts how the atoms share the space.", "Our own script averages the atoms' charges, and gives any maximum of the density on a bond between two like atoms of a non-metal or metalloid to those atoms.", "The values leave out spin–orbit coupling.", "The remaining notes are on the crystal's structure and ground state.", "A partly filled 5f shell has several states in r²SCAN, and a calculation can end in one that is up to 0.1 eV per atom above the lowest, with another gap and another ranking of the magnetic orders.", "The ground state's moments on uranium are the spins alone, without the orbital moments that spin–orbit coupling brings. The real moments on uranium, and their order, may be quite different, or they may vanish.", "r²SCAN puts the filled 5f levels of uranium too high and the empty ones too low, so the real gap may be much wider than r²SCAN's.", "r²SCAN+rVV10 can choose the wrong magnetic order, or give one to a crystal that really has none."], "values": {"mean_charges_e": {"Ba": 1.53, "U": 2.12, "S": -1.22}, "mean_basin_volumes_Å3": {"Ba": 27.4, "U": 19.4, "S": 31.2}}, "structure": {"cell": {"a": 7.532, "b": 10.373, "c": 7.186}, "sites": [["Ba", "4c", 0.0651, 0.25, 0.482], ["U", "4a", 0, 0, 0], ["S", "4c", 0.4758, 0.25, 0.5897], ["S", "8d", 0.2003, 0.5467, 0.6991]], "relaxed_in": "r²SCAN+rVV10", "starting_structure": "a measured one from the Crystallography Open Database"}, "ground_state": {"method": "r²SCAN+rVV10", "program": "our DFT code", "energy_above_hull_meV_per_atom": null, "magnetic_order": "ferromagnetic", "kind_of_order_is_decided_in_this_method": null}, "notes_on_the_results": {"notes": ["The remaining notes are on the crystal's structure and ground state.", "The f electrons can settle in several states here, and a plain start needn't reach the lowest. So after a first relaxation and search of the magnetic orders, our DFT code searched for it, on coarse settings and with no symmetry imposed. The r²SCAN+rVV10 structure and order were then found again, starting from that search's orbitals. A lower state may still exist, as in a larger cell. The crystal isn't compared with competing phases, since their orbitals weren't searched in that way. The ground state wasn't run with spin–orbit coupling."]}, "run_times": {"this_property": ["Our DFT code, r²SCAN+rVV10 single point with Bader charges (20 atoms, 128 k-points, spin-polarised): 9.1 min on 4 vCPUs (Intel Xeon)."]}}